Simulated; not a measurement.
{"formula": "Fr2KErCl6", "space_group": "Fm-3m", "property": "relaxed structure and formation energy", "method": {"name": "r²SCAN+rVV10", "program": "our DFT code", "known_error": "On compounds with a large volume per atom in our tests, it missed measured formation enthalpies by 0.06 eV per atom and volumes by 1.7% on average."}, "notes": ["DFT took every step of the relaxation. No distortion of lower symmetry was looked for, except any that an order of spins or orbitals brings, so the crystal may be unstable against one.", "The values with spin–orbit coupling rest on a further run, with no atom moved. All the others leave it out.", "The hull is built from a list of measured and predicted phases of these elements, in the same method. Most of those were relaxed by a learned potential and then loosely by DFT, which in a few left the potential's cell as it was.", "Our list of phases has no other structure of this formula, so none was compared.", "Nearly all the compounds of Fr from which the hull is built are copies of like elements' compounds, so a missing competing phase is likelier than usual.", "Er is calculated as trivalent, with its 4f electrons held in the core, so their moment and levels are left out. Its PAW file is pslibrary's, regenerated with an added f projector that was set by agreement with VASP.", "Holding 4f in the core leaves false steps in formation energy from one lanthanide to the next. The energy above the hull mostly cancels these steps. A frozen 4f shell overstates the lanthanides' contraction. In our r²SCAN tests against measured cells, insulators' volumes were typically 2% too large with Pr or Nd and 1 to 2% too small with Dy to Tm, against 0.5% too large with Y, La or Lu.", "Francium has no stable isotope, so this crystal is radioactive.", "The gap in r²SCAN+rVV10 is usually too narrow, but the 4f levels that are left out, above all Pr's and Tb's, can really lie inside a wide gap, and make the real one narrower still.", "Its values with spin–orbit coupling are our DFT code's without it, plus the changes that VASP finds in r²SCAN, since our DFT code can't add it with our PAW files that hold 4f electrons in the core."], "structure": {"cell": {"a": 11.054}, "sites": [["Fr", "8c", 0.25, 0.25, 0.25], ["K", "4a", 0, 0, 0], ["Er", "4b", 0.5, 0.5, 0.5], ["Cl", "24e", 0.2658, 0, 0]], "relaxed_in": "r²SCAN+rVV10", "before_relaxation": {"source": "a guess, made by putting other elements into another crystal's structure, with its cell estimated from like compounds, by learned potentials and a fit to DFT's volumes", "space_group": "Fm-3m", "cell": {"a": 11.309}, "sites": [["Fr", "8c", 0.25, 0.25, 0.25], ["K", "4a", 0, 0, 0], ["Er", "4b", 0.5, 0.5, 0.5], ["Cl", "24e", 0.2685, 0, 0]]}}, "values": {"formation_energy_eV_per_atom": -2.535, "energy_above_hull_meV_per_atom": 0, "band_gap_eV": 5.72, "gap_is_direct": true, "least_direct_gap_eV": 5.72, "density_g_per_cm3": 4.25, "volume_Å3_per_atom": 33.77, "magnetic_order_without_4f_moments": "none", "formation_energy_with_spin_orbit_eV_per_atom": -2.53, "band_gap_with_spin_orbit_eV": 5.69, "least_direct_gap_with_spin_orbit_eV": 5.69, "dimensions_of_bonding": 3, "is_polar": false, "nearest_neighbours_Å": {"Er–Cl": 2.59, "K–Cl": 2.94, "Fr–Cl": 3.91}, "neighbours": {"Fr": "12 Cl at 3.91 Å [FrCl₁₂ cuboctahedron]", "K": "6 Cl at 2.94 Å [KCl₆ octahedron]", "Er": "6 Cl at 2.59 Å [ErCl₆ octahedron]", "Cl": "1 Er at 2.59 Å, 1 K at 2.94 Å and 4 Fr at 3.91 Å"}, "lowest_mixture_of_other_formulas": [{"formula": "Fr3ErCl6", "space_group": "C2/c", "share_of_atoms": 0.667, "formation_energy_eV_per_atom": -2.527, "structure_is_by_analogy": true}, {"formula": "K2ErCl5", "space_group": "Pnma", "share_of_atoms": 0.267, "formation_energy_eV_per_atom": -2.569, "structure_is_by_analogy": true}, {"formula": "KCl", "space_group": "Fm-3m", "share_of_atoms": 0.067, "formation_energy_eV_per_atom": -2.288, "structure_is_from": "the Materials Project"}], "energy_above_that_mixture_meV_per_atom": -13}, "notes_on_the_results": {"notes": ["The formation energy is relative to bcc Fr (a calculated form, as the solid has never been made), bcc K, hcp Er (taken without spin, though weak 5d moments would lower that metal by about 20 meV per atom in r²SCAN with 4f frozen) and Cl₂ molecules.", "The relaxed crystal is itself among the listed phases, one built by analogy with a form of Cs₂KHoCl₆.", "No moments survive from a start with parallel spins.", "The band gap is direct, at Γ.", "In VASP's r²SCAN, the gap with spin–orbit coupling is 5.80 eV, against 5.83 eV without it."]}, "run_times": {"relaxation_and_ground_state": ["Our DFT code, r²SCAN+rVV10 single point, 2 runs (10 atoms): 30 s (5×5×5 k-mesh) and 51 s (3×3×3 k-mesh, spin-polarised) on 4 vCPUs (Intel Xeon).", "Our DFT code, r²SCAN+rVV10 relaxation (10 atoms, 3×3×3 k-mesh, 7 steps): 2.3 min on 4 vCPUs (Intel Xeon).", "Our DFT code, r²SCAN+rVV10 single point with band energies, 2 runs (10 atoms, 3×3×3 k-mesh): 23 s (bands at 2 k-points) and 45 s (bands at 20 k-points) on 4 vCPUs (Intel Xeon)."]}}